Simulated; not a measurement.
{"formula": "ZnRuTaO6", "space_group": "P4_2nm", "property": "infrared spectrum", "method": {"name": "r²SCAN, from the harmonic vibrations at Γ and the Born charges, with those charges from Berry phases, and with the electronic permittivity in HSE06", "program": "dft", "known_error": "In our tests of r²SCAN on 200 measured infrared and Raman lines of 41 crystals, half of the frequencies were within 1.6% and nine in ten within 7%, soft ones worst, but no intensity was compared with a measurement; none of those tests was on a magnet."}, "notes": ["In our tests HSE06's electronic permittivity was 5% below the measured one in MnO, and 7 to 25% below PBEsol+U's in four oxides.", "By symmetry, the optical modes are 3B1 + 9B2, seen in Raman spectra alone; 8A1 + 14E, seen in both Raman and infrared spectra; and 3A2, seen in neither.", "Only a few kinds of bond are examined in naming a mode's motion, so it may also stretch others.", "The lines are at their harmonic, transverse frequencies. Stability away from Γ wasn't calculated. Intensities are areas, averaged over directions and for a mole of the formula as it's written. A relative one has the largest as 100, and is null where symmetry forbids the line. Brackets give the direction of the field that is absorbed. Only the main shares of the kinetic energy are given.", "The values leave out spin–orbit coupling.", "The remaining notes are on the crystal's structure and ground state.", "The magnetic orders were compared without spin–orbit coupling, which is strong on Ru, and can change which is lowest.", "r²SCAN can choose the wrong magnetic order, or give one to a crystal that really has none."], "caution": "The crystal's structure or ground state is in some doubt; see the notes after the results.", "structure": {"cell": {"a": 4.683, "c": 9.098}, "sites": [["Zn", "2a", 0, 0, 0], ["Ru", "2a", 0, 0, 0.3326], ["Ta", "2a", 0, 0, 0.6694], ["O", "4c", 0.189, 0.189, 0.4976], ["O", "4c", 0.2, 0.2, 0.1774], ["O", "4c", 0.2069, 0.2069, 0.8237]], "relaxed_in": "r²SCAN", "starting_structure": "a calculated one from the Alexandria database"}, "values": {"infrared_active_lines": 22, "strongest_line_cm-1": 530, "its_intensity_km_per_mol": 5352, "total_intensity_km_per_mol": 16803, "highest_polar_longitudinal_frequency_cm-1": 848, "lines": [{"frequency_cm-1": 61, "symmetry": "E (⊥ c)", "relative_intensity": 0, "raman_active": true, "kinetic_energy": "Ta 74%, Ru 18%"}, {"frequency_cm-1": 111, "symmetry": "E (⊥ c)", "relative_intensity": 0, "raman_active": true, "kinetic_energy": "Zn 81%"}, {"frequency_cm-1": 121, "symmetry": "B1", "relative_intensity": null, "raman_active": true, "kinetic_energy": "O 100%"}, {"frequency_cm-1": 129, "symmetry": "B2", "relative_intensity": null, "raman_active": true, "kinetic_energy": "Ta 50%, Zn 34%"}, {"frequency_cm-1": 166, "symmetry": "E (⊥ c)", "relative_intensity": 3, "raman_active": true, "kinetic_energy": "Zn 82%"}, {"frequency_cm-1": 185, "symmetry": "A2", "relative_intensity": null, "raman_active": false, "kinetic_energy": "O 100%"}, {"frequency_cm-1": 185, "symmetry": "E (⊥ c)", "relative_intensity": 20, "raman_active": true, "kinetic_energy": "O 46%, Ta 37%, Ru 17%"}, {"frequency_cm-1": 215, "symmetry": "B2", "relative_intensity": null, "raman_active": true, "kinetic_energy": "Ta 42%, Zn 34%"}, {"frequency_cm-1": 218, "symmetry": "A1 (∥ c)", "relative_intensity": 0, "raman_active": true, "kinetic_energy": "Zn 62%, Ta 35%"}, {"frequency_cm-1": 225, "symmetry": "E (⊥ c)", "relative_intensity": 21, "raman_active": true, "kinetic_energy": "O 54%, Ta 22%"}, {"frequency_cm-1": 237, "symmetry": "A1 (∥ c)", "relative_intensity": 27, "raman_active": true, "kinetic_energy": "O 32%, Zn 23%, Ru 23%"}, {"frequency_cm-1": 257, "symmetry": "B2", "relative_intensity": null, "raman_active": true, "kinetic_energy": "Ru 55%, Zn 28%, O 16%"}, {"frequency_cm-1": 261, "symmetry": "A2", "relative_intensity": null, "raman_active": false, "kinetic_energy": "O 100%"}, {"frequency_cm-1": 271, "symmetry": "E (⊥ c)", "relative_intensity": 3, "raman_active": true, "kinetic_energy": "O 62%, Ru 26%"}, {"frequency_cm-1": 300, "symmetry": "E (⊥ c)", "relative_intensity": 16, "raman_active": true, "kinetic_energy": "O 83%, Ru 16%"}, {"frequency_cm-1": 313, "symmetry": "E (⊥ c)", "relative_intensity": 23, "raman_active": true, "kinetic_energy": "O 63%, Ru 35%"}, {"frequency_cm-1": 324, "symmetry": "B1", "relative_intensity": null, "raman_active": true, "kinetic_energy": "O 100%"}, {"frequency_cm-1": 380, "symmetry": "A1 (∥ c)", "relative_intensity": 63, "raman_active": true, "kinetic_energy": "Ru 51%, O 49%", "motion": "stretches Ru–O"}, {"frequency_cm-1": 388, "symmetry": "E (⊥ c)", "relative_intensity": 2, "raman_active": true, "kinetic_energy": "O 85%"}, {"frequency_cm-1": 399, "symmetry": "B1", "relative_intensity": null, "raman_active": true, "kinetic_energy": "O 100%"}, {"frequency_cm-1": 415, "symmetry": "A2", "relative_intensity": null, "raman_active": false, "kinetic_energy": "O 100%"}, {"frequency_cm-1": 429, "symmetry": "E (⊥ c)", "relative_intensity": 0, "raman_active": true, "kinetic_energy": "O 96%", "motion": "stretches Ta–O"}, {"frequency_cm-1": 431, "symmetry": "B2", "relative_intensity": null, "raman_active": true, "kinetic_energy": "O 98%"}, {"frequency_cm-1": 436, "symmetry": "E (⊥ c)", "relative_intensity": 5, "raman_active": true, "kinetic_energy": "O 91%", "motion": "stretches Ru–O"}, {"frequency_cm-1": 455, "symmetry": "A1 (∥ c)", "relative_intensity": 0, "raman_active": true, "kinetic_energy": "O 97%"}, {"frequency_cm-1": 494, "symmetry": "B2", "relative_intensity": null, "raman_active": true, "kinetic_energy": "O 92%"}, {"frequency_cm-1": 530, "symmetry": "E (⊥ c)", "relative_intensity": 100, "raman_active": true, "kinetic_energy": "O 89%", "motion": "stretches Ru–O and Ta–O"}, {"frequency_cm-1": 535, "symmetry": "A1 (∥ c)", "relative_intensity": 11, "raman_active": true, "kinetic_energy": "O 100%"}, {"frequency_cm-1": 553, "symmetry": "E (⊥ c)", "relative_intensity": 10, "raman_active": true, "kinetic_energy": "O 99%", "motion": "stretches Ru–O"}, {"frequency_cm-1": 576, "symmetry": "E (⊥ c)", "relative_intensity": 4, "raman_active": true, "kinetic_energy": "O 98%", "motion": "stretches Ta–O"}, {"frequency_cm-1": 614, "symmetry": "B2", "relative_intensity": null, "raman_active": true, "kinetic_energy": "O 99%", "motion": "stretches Ta–O and Ru–O"}, {"frequency_cm-1": 632, "symmetry": "A1 (∥ c)", "relative_intensity": 0, "raman_active": true, "kinetic_energy": "O 100%", "motion": "stretches Ta–O and Ru–O"}, {"frequency_cm-1": 650, "symmetry": "A1 (∥ c)", "relative_intensity": 0, "raman_active": true, "kinetic_energy": "O 99%"}, {"frequency_cm-1": 669, "symmetry": "B2", "relative_intensity": null, "raman_active": true, "kinetic_energy": "O 93%", "motion": "stretches Ta–O"}, {"frequency_cm-1": 671, "symmetry": "B2", "relative_intensity": null, "raman_active": true, "kinetic_energy": "O 89%", "motion": "stretches Ru–O"}, {"frequency_cm-1": 826, "symmetry": "A1 (∥ c)", "relative_intensity": 3, "raman_active": true, "kinetic_energy": "O 100%", "motion": "stretches Ta–O and Ru–O"}, {"frequency_cm-1": 847, "symmetry": "B2", "relative_intensity": null, "raman_active": true, "kinetic_energy": "O 97%", "motion": "stretches Ta–O and Ru–O"}]}, "ground_state": {"method": "r²SCAN", "program": "dft", "energy_above_hull_meV_per_atom": 33, "magnetic_order": "antiferromagnetic"}, "notes_on_the_results": {"notes": ["The Born charges, as means over directions and each element's atoms, are 2.72 for Zn, 7.13 for Ru, 8.12 for Ta and −3.00 for O. A line's dipole needn't follow from the mean Born charges, since their principal values run from −6.18 to −1.18 for O.", "The remaining notes are on the crystal's structure and ground state.", "Without a U, the gap in r²SCAN of a compound with moments on an open d shell can be several times too narrow."]}, "run_times": {"this_property": ["r²SCAN finite-difference Γ-point phonons with their ground state (36 atoms, 75 k-points, spin-polarised): 34 min on 16 vCPUs (Intel Xeon).", "r²SCAN single point with Berry-phase polarisation, 22 runs (36 atoms, 6×6×6 k-mesh, spin-polarised): 98 s to 5.9 min each on 16 vCPUs, summing to 72 min.", "HSE06 single point (36 atoms, 32 k-points, spin-polarised): 4.5 min on 16 vCPUs (Intel Xeon).", "HSE06 DFPT permittivity and Born charges with their ground state (36 atoms, 32 k-points, further k-points of its own for the field's response, spin-polarised): 16 min on 32 vCPUs (Intel Xeon).", "Together these used 38 vCPU-hours."]}}